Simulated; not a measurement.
{"formula": "La4YSe5", "space_group": "I4/m", "property": "electric field gradients and quadrupole couplings", "method": {"name": "r²SCAN+rVV10", "program": "dft", "known_error": "In our tests on 74 crystals, 83 quadrupole couplings of various elements lay typically 10% from the measured ones, and within 25% four times in five, though small ones can be far off."}, "notes": ["The gradients are for atoms at rest. Vzz is the tensor's principal value of largest size. A coupling is the size of eQVzz/h, for the isotope's tabulated quadrupole moment Q (Stone, IAEA, INDC(NDS)-0833, 2021). A site's number counts its element's sites in the structure's order."], "caution": "Some of these results are doubtful; see the notes after them.", "structure": {"cell": {"a": 9.5, "c": 6.027}, "sites": [["La", "8h", 0.1962, 0.4047, 0], ["Y", "2a", 0, 0, 0], ["Se", "2b", 0, 0, 0.5], ["Se", "8h", 0.0996, 0.7125, 0]], "relaxed_in": "r²SCAN+rVV10", "starting_structure": "a calculated one from the Alexandria database"}, "values": {"sites": {"La": {"Vzz_1e21_V_per_m2": 1.7, "asymmetry": 0.42, "Vzz_axis": "at right angles to c (towards a neighbouring Se)", "isotope": "139La", "quadrupole_coupling_size_MHz": 8.47, "highest_NQR_line_MHz": 1.78}, "Y": {"Vzz_1e21_V_per_m2": 3.98, "asymmetry": 0.0}, "Se1": {"Vzz_1e21_V_per_m2": 6.19, "asymmetry": 0.0}, "Se2": {"Vzz_1e21_V_per_m2": 2.23, "asymmetry": 0.05}}}, "ground_state": {"method": "r²SCAN+rVV10", "program": "dft", "energy_above_hull_meV_per_atom": 13, "magnetic_order": "none"}, "notes_on_the_results": {"notes": ["At Y, Se1 and Se2, a coarser mesh of k-points may change the gradient by up to a quarter, or by 0.04 × 10²¹ V/m² where it is small."]}, "run_times": {"this_property": ["r²SCAN+rVV10 single point with electric field gradients, 2 runs (10 atoms): 21 s (768 k-points) and 29 s (1,440 k-points) on 16 vCPUs (AMD EPYC)."]}}